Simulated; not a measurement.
{"series": "A free film of monoclinic (P2₁/c) Hf0.5Zr0.5O2 with (001) faces, 8 layers of cations thick, bare", "what_changes": "the strain", "about": "These values are gathered from the members' own records, and the series may have further members that aren't given here. A pair of members is compared in the methods that have both. The methods disagree on it if two put it in opposite orders, each by more than any stated margin, and it's otherwise too close to tell if one is within that margin. Signs are counted likewise. A percentage is null where the mean size is within the margin. Agreement between methods doesn't show that they're right.", "quantities": [{"quantity": "the mean surface energy of its two faces, in J/m²", "methods_and_checks": ["Single points, in VASP unless another code is named, on r²SCAN+rVV10 structures that the learned potential PET-MAD searched, at 0 K with static nuclei. One-shot HSE06 is HSE06's energy and levels on r²SCAN+rVV10's orbitals, without self-consistency. r²SCAN+rVV10's bare surface energies, as means over Wulff shapes, against 17 measured on oxides, nearly all by calorimetry on powders: 28% off on average (our mark is 25%), and 7 are too large in size; the changes between them are 79% off (mark 50%), and 37 of 49 go the right way. This missed our marks. The measurements disagree too: monoclinic ZrO2 has 3.45 J/m² by its heat of solution (Radha et al., 2009), and 1.93 by that of adsorbing water (Drazin and Castro, 2015). r²SCAN+rVV10's shifts of the outer atoms, against 18 from diffraction on TiO2, Al2O3, MgO and ZnO: 64% off on average (our mark is 40%), and 12 are too large in size; 16 of 18 have the right sign. This missed our marks. A search with twice the effort, from another seed, found a lower form, by over 0.02 J/m², in 0 of 40 bare films that keep their phase. The largest gain was 0.00 J/m², or 0% of their mean surface energy. The records give the forms so found, but a film with no such start may have missed as much."], "members": [{"member": "at its crystal's own lattice", "r²SCAN+rVV10": 1.931, "r²SCAN": 1.674, "PBEsol": 1.622, "LDA": 1.908, "one-shot HSE06": 1.546, "HSE06": 1.544}, {"member": "with its lattice free", "r²SCAN+rVV10": 1.779, "r²SCAN": 1.535, "PBEsol": 1.483, "LDA": 1.733, "one-shot HSE06": 1.382, "HSE06": 1.38}], "agreement": {"margin": 0.02, "all methods": {"on_each_member's_sign": {"agree": 2, "disagree": 0}, "on_each_pair's_order": {"agree": 1, "disagree": 0}}, "r²SCAN against r²SCAN+rVV10": {"on_each_member's_sign": {"agree": 2, "disagree": 0}, "on_each_pair's_order": {"agree": 1, "disagree": 0}, "mean_difference": -0.251, "mean_absolute_difference_as_percent_of_the_mean_size": 13.5, "mean_absolute_difference_in_changes_between_members_as_percent_of_their_mean_size": 8.6}, "PBEsol against r²SCAN+rVV10": {"on_each_member's_sign": {"agree": 2, "disagree": 0}, "on_each_pair's_order": {"agree": 1, "disagree": 0}, "mean_difference": -0.302, "mean_absolute_difference_as_percent_of_the_mean_size": 16.3, "mean_absolute_difference_in_changes_between_members_as_percent_of_their_mean_size": 8.6}, "LDA against r²SCAN+rVV10": {"on_each_member's_sign": {"agree": 2, "disagree": 0}, "on_each_pair's_order": {"agree": 1, "disagree": 0}, "mean_difference": -0.0345, "mean_absolute_difference_as_percent_of_the_mean_size": 1.9, "mean_absolute_difference_in_changes_between_members_as_percent_of_their_mean_size": 15.1}, "one-shot HSE06 against r²SCAN+rVV10": {"on_each_member's_sign": {"agree": 2, "disagree": 0}, "on_each_pair's_order": {"agree": 1, "disagree": 0}, "mean_difference": -0.391, "mean_absolute_difference_as_percent_of_the_mean_size": 21.1, "mean_absolute_difference_in_changes_between_members_as_percent_of_their_mean_size": 7.9}, "HSE06 against r²SCAN+rVV10": {"on_each_member's_sign": {"agree": 2, "disagree": 0}, "on_each_pair's_order": {"agree": 1, "disagree": 0}, "mean_difference": -0.393, "mean_absolute_difference_as_percent_of_the_mean_size": 21.2, "mean_absolute_difference_in_changes_between_members_as_percent_of_their_mean_size": 7.9}}}, {"quantity": "the film's energy over the compound's usual crystal, in meV per cation", "methods_and_checks": ["Single points, in VASP unless another code is named, on r²SCAN+rVV10 structures that the learned potential PET-MAD searched, at 0 K with static nuclei. One-shot HSE06 is HSE06's energy and levels on r²SCAN+rVV10's orbitals, without self-consistency. r²SCAN+rVV10's bare surface energies, as means over Wulff shapes, against 17 measured on oxides, nearly all by calorimetry on powders: 28% off on average (our mark is 25%), and 7 are too large in size; the changes between them are 79% off (mark 50%), and 37 of 49 go the right way. This missed our marks. The measurements disagree too: monoclinic ZrO2 has 3.45 J/m² by its heat of solution (Radha et al., 2009), and 1.93 by that of adsorbing water (Drazin and Castro, 2015). r²SCAN+rVV10's shifts of the outer atoms, against 18 from diffraction on TiO2, Al2O3, MgO and ZnO: 64% off on average (our mark is 40%), and 12 are too large in size; 16 of 18 have the right sign. This missed our marks. A search with twice the effort, from another seed, found a lower form, by over 0.02 J/m², in 0 of 40 bare films that keep their phase. The largest gain was 0.00 J/m², or 0% of their mean surface energy. The records give the forms so found, but a film with no such start may have missed as much."], "members": [{"member": "at its crystal's own lattice", "r²SCAN+rVV10": 401.3, "r²SCAN": 347.9, "PBEsol": 336.9, "LDA": 396.3, "one-shot HSE06": 321.1, "HSE06": 320.6}, {"member": "with its lattice free", "r²SCAN+rVV10": 369.7, "r²SCAN": 318.9, "PBEsol": 307.9, "LDA": 359.9, "one-shot HSE06": 286.9, "HSE06": 286.5}], "agreement": {"margin": 3.0, "all methods": {"on_each_member's_sign": {"agree": 2, "disagree": 0}, "on_each_pair's_order": {"agree": 1, "disagree": 0}}, "r²SCAN against r²SCAN+rVV10": {"on_each_member's_sign": {"agree": 2, "disagree": 0}, "on_each_pair's_order": {"agree": 1, "disagree": 0}, "mean_difference": -52.1, "mean_absolute_difference_as_percent_of_the_mean_size": 13.5, "mean_absolute_difference_in_changes_between_members_as_percent_of_their_mean_size": 8.2}, "PBEsol against r²SCAN+rVV10": {"on_each_member's_sign": {"agree": 2, "disagree": 0}, "on_each_pair's_order": {"agree": 1, "disagree": 0}, "mean_difference": -63.1, "mean_absolute_difference_as_percent_of_the_mean_size": 16.4, "mean_absolute_difference_in_changes_between_members_as_percent_of_their_mean_size": 8.2}, "LDA against r²SCAN+rVV10": {"on_each_member's_sign": {"agree": 2, "disagree": 0}, "on_each_pair's_order": {"agree": 1, "disagree": 0}, "mean_difference": -7.4, "mean_absolute_difference_as_percent_of_the_mean_size": 1.9, "mean_absolute_difference_in_changes_between_members_as_percent_of_their_mean_size": 15.2}, "one-shot HSE06 against r²SCAN+rVV10": {"on_each_member's_sign": {"agree": 2, "disagree": 0}, "on_each_pair's_order": {"agree": 1, "disagree": 0}, "mean_difference": -81.5, "mean_absolute_difference_as_percent_of_the_mean_size": 21.1, "mean_absolute_difference_in_changes_between_members_as_percent_of_their_mean_size": 8.2}, "HSE06 against r²SCAN+rVV10": {"on_each_member's_sign": {"agree": 2, "disagree": 0}, "on_each_pair's_order": {"agree": 1, "disagree": 0}, "mean_difference": -81.9, "mean_absolute_difference_as_percent_of_the_mean_size": 21.3, "mean_absolute_difference_in_changes_between_members_as_percent_of_their_mean_size": 7.9}}}, {"quantity": "the film's gap, in eV", "methods_and_checks": ["Single points, in VASP unless another code is named, on r²SCAN+rVV10 structures that the learned potential PET-MAD searched, at 0 K with static nuclei. One-shot HSE06 is HSE06's energy and levels on r²SCAN+rVV10's orbitals, without self-consistency. The crystals' ionisation energies in HSE06, one-shot or self-consistent, against 9 from photoemission on oxides and GaN: 7% off on average (our mark is 10%), and 3 are too large in size; the changes between them are 71% off (mark 50%), and 24 of 27 go the right way. This missed our marks. A search with twice the effort, from another seed, found a lower form, by over 0.02 J/m², in 0 of 40 bare films that keep their phase. The largest gain was 0.00 J/m², or 0% of their mean surface energy. The records give the forms so found, but a film with no such start may have missed as much. One-shot gaps are wider than self-consistent ones by 10% in TiO2, 32% in CeO2, and within 5% of them in our other compounds that had both."], "members": [{"member": "at its crystal's own lattice", "r²SCAN+rVV10": 3.8, "one-shot HSE06": 5.01, "HSE06": 4.89}, {"member": "with its lattice free", "r²SCAN+rVV10": 4.06, "one-shot HSE06": 5.29, "HSE06": 5.18}], "agreement": {"margin": 0.05, "all methods": {"on_each_member's_sign": {"agree": 2, "disagree": 0}, "on_each_pair's_order": {"agree": 1, "disagree": 0}}, "one-shot HSE06 against r²SCAN+rVV10": {"on_each_member's_sign": {"agree": 2, "disagree": 0}, "on_each_pair's_order": {"agree": 1, "disagree": 0}, "mean_difference": 1.22, "mean_absolute_difference_as_percent_of_the_mean_size": 31.0, "mean_absolute_difference_in_changes_between_members_as_percent_of_their_mean_size": 7.7}, "HSE06 against r²SCAN+rVV10": {"on_each_member's_sign": {"agree": 2, "disagree": 0}, "on_each_pair's_order": {"agree": 1, "disagree": 0}, "mean_difference": 1.1, "mean_absolute_difference_as_percent_of_the_mean_size": 28.1, "mean_absolute_difference_in_changes_between_members_as_percent_of_their_mean_size": 11.5}}}, {"quantity": "the crystal's ionisation energy through the film's faces, as their mean, in eV", "methods_and_checks": ["Single points, in VASP unless another code is named, on r²SCAN+rVV10 structures that the learned potential PET-MAD searched, at 0 K with static nuclei. One-shot HSE06 is HSE06's energy and levels on r²SCAN+rVV10's orbitals, without self-consistency. The crystals' ionisation energies in HSE06, one-shot or self-consistent, against 9 from photoemission on oxides and GaN: 7% off on average (our mark is 10%), and 3 are too large in size; the changes between them are 71% off (mark 50%), and 24 of 27 go the right way. This missed our marks. A search with twice the effort, from another seed, found a lower form, by over 0.02 J/m², in 0 of 40 bare films that keep their phase. The largest gain was 0.00 J/m², or 0% of their mean surface energy. The records give the forms so found, but a film with no such start may have missed as much. One-shot gaps are wider than self-consistent ones by 10% in TiO2, 32% in CeO2, and within 5% of them in our other compounds that had both."], "members": [{"member": "at its crystal's own lattice", "r²SCAN+rVV10": 7.66, "one-shot HSE06": 8.4, "HSE06": 8.38}, {"member": "with its lattice free", "r²SCAN+rVV10": 7.86, "one-shot HSE06": 8.59, "HSE06": 8.58}], "agreement": {"margin": 0.05, "all methods": {"on_each_member's_sign": {"agree": 2, "disagree": 0}, "on_each_pair's_order": {"agree": 1, "disagree": 0}}, "one-shot HSE06 against r²SCAN+rVV10": {"on_each_member's_sign": {"agree": 2, "disagree": 0}, "on_each_pair's_order": {"agree": 1, "disagree": 0}, "mean_difference": 0.735, "mean_absolute_difference_as_percent_of_the_mean_size": 9.5, "mean_absolute_difference_in_changes_between_members_as_percent_of_their_mean_size": 5.0}, "HSE06 against r²SCAN+rVV10": {"on_each_member's_sign": {"agree": 2, "disagree": 0}, "on_each_pair's_order": {"agree": 1, "disagree": 0}, "mean_difference": 0.72, "mean_absolute_difference_as_percent_of_the_mean_size": 9.3, "mean_absolute_difference_in_changes_between_members_as_percent_of_their_mean_size": 0.0}}}]}